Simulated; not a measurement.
{"formula": "ZnGa2SeS3", "space_group": "P1", "property": "Seebeck coefficient against doping and temperature", "of": {"carriers": "electrons"}, "method": {"name": "Boltzmann equation at a constant relaxation time, on HSE06's bands with spin–orbit coupling, as our own script fitted them to its levels and r²SCAN's", "program": "The DFT code and BoltzTraP2 26.3.1", "known_error": "In our only tests with gaps over 1 eV in r²SCAN, on three oxides and TiCoSb, whose gaps reach 2.2 eV, it fell short of all 14 measured coefficients, typically by a third."}, "notes": ["BoltzTraP2 interpolated the bands from 661 k-points that symmetry leaves distinct, and misses further points near the edges by about 1 meV.", "Each mass is that of one parabolic band with as many electrons and the same conductivity or Seebeck coefficient.", "The values without an axis are for grains of all orientations side by side. In so low a symmetry the axes are the conductivity's principal ones, which are found anew at each doping and temperature.", "While one sign of carrier conducts, the coefficient depends on how the relaxation time changes with energy, and not on its length. The second set of values has scattering in proportion to the density of states, which in doped crystals missed measurements by more, nearly always falling short, and sometimes had the wrong sign.", "Doping only moves the Fermi level in the static crystal's bands, which is crude at 10²¹ per cm³. Phonon drag and polarons are left out, and whether the crystal can be so doped or so heated isn't calculated.", "The remaining notes are on the crystal's structure and ground state.", "The gap in r²SCAN is typically 20 to 30% too narrow, by our tests."], "caution": "Some of these results are doubtful; see the notes after them.", "values": {"net_doping_per_cm3": [1e+18, 1e+19, 1e+20, 1e+21], "seebeck_coefficient_microvolt_per_K": {"300 K": [-304, -129, -35, null], "600 K": [-395, -206, -72, null], "900 K": [-455, -262, -114, null]}, "seebeck_coefficient_with_scattering_by_density_of_states_microvolt_per_K": {"300 K": [-254, -90, -12, null], "600 K": [-341, -155, -25, null], "900 K": [-391, -200, -42, null]}, "seebeck_coefficient_by_axis_microvolt_per_K": {"best conducting": {"300 K": [-304, -129, -35, null], "600 K": [-396, -207, -74, null], "900 K": [-456, -264, -117, null]}, "second": {"300 K": [-304, -129, -34, null], "600 K": [-395, -206, -72, null], "900 K": [-454, -262, -114, null]}, "third": {"300 K": [-304, -129, -34, null], "600 K": [-395, -206, -71, null], "900 K": [-454, -261, -112, null]}}, "conductivity_over_relaxation_time_1e18_per_ohm_m_s": {"300 K": [0.12, 1.2, 9.3, null], "600 K": [0.11, 1.1, 9.0, null], "900 K": [0.1, 1.0, 8.6, null]}, "conductivity_over_relaxation_time_by_axis_1e18_per_ohm_m_s": {"best conducting": {"300 K": [0.13, 1.2, 10, null], "600 K": [0.12, 1.2, 9.9, null], "900 K": [0.11, 1.1, 9.5, null]}, "second": {"300 K": [0.13, 1.2, 9.8, null], "600 K": [0.12, 1.2, 9.5, null], "900 K": [0.11, 1.1, 9.1, null]}, "third": {"300 K": [0.1, 1.0, 8.0, null], "600 K": [0.097, 0.94, 7.8, null], "900 K": [0.09, 0.88, 7.4, null]}}, "fermi_level_above_the_conduction_band_bottom_eV": {"300 K": [-0.02, 0.06, 0.3, null], "600 K": [-0.11, 0.03, 0.29, null], "900 K": [-0.21, -0.02, 0.26, null]}, "conductivity_mass_in_electron_masses": {"300 K": [0.24, 0.24, 0.3, null], "600 K": [0.25, 0.26, 0.31, null], "900 K": [0.27, 0.28, 0.33, null]}, "seebeck_mass_in_electron_masses": {"300 K": [0.23, 0.23, 0.25, null], "600 K": [0.23, 0.24, 0.27, null], "900 K": [0.25, 0.25, 0.3, null]}, "highest_power_factor_over_relaxation_time_1e10_W_per_m_K2_s": {"300 K": 2.0, "600 K": 8.3, "900 K": 19}, "doping_at_that_power_factor_per_cm3": {"300 K": 3e+20, "600 K": 3e+20, "900 K": 3e+20}, "seebeck_coefficient_at_that_power_factor_microvolt_per_K": {"300 K": -31, "600 K": -62, "900 K": -90}, "with_a_coefficient_of_at_least_100_microvolt_per_K": {"highest_power_factor_over_relaxation_time_1e10_W_per_m_K2_s": {"300 K": 1.9, "600 K": 5.2, "900 K": 13}, "doping_at_that_power_factor_per_cm3": {"300 K": 9e+18, "600 K": 3e+19, "900 K": 2e+20}, "seebeck_coefficient_at_that_power_factor_microvolt_per_K": {"300 K": -136, "600 K": -136, "900 K": -100}}, "gap_of_these_bands_eV": 3.13}, "structure": {"cell": {"a": 5.367, "b": 5.395, "c": 6.439, "alpha": 113.85, "beta": 113.92, "gamma": 90.7}, "sites": [["Zn", "1a", 0, 0, 0], ["Ga", "1a", 0.5099, 0.4934, 0.0032], ["Ga", "1a", 0.7643, 0.2554, 0.5097], ["Se", "1a", 0.3805, 0.8648, 0.2775], ["S", "1a", 0.1361, 0.1239, 0.7465], ["S", "1a", 0.6237, 0.6164, 0.7463], ["S", "1a", 0.8846, 0.3821, 0.2589]], "relaxed_in": "r²SCAN", "starting_structure": "a calculated one from the Open Quantum Materials Database"}, "ground_state": {"method": "r²SCAN", "program": "dft", "energy_above_hull_meV_per_atom": 4, "magnetic_order": "none"}, "notes_on_the_results": {"notes": ["The bands are r²SCAN's, corrected by a fit to HSE06's own levels at 62 k-points. Near the edges the fit misses a point that is left out of it by about 2 meV, on average.", "The bands have a gap of 3.13 eV, against a gap of 2.57 eV in r²SCAN with spin–orbit coupling.", "Within 0.3 eV of their bottom, the conduction bands have minima at Γ (one valley).", "A null Seebeck coefficient at one doping is where the Fermi level would lie over 0.5 eV beyond the gap, which wasn't calculated.", "The highest power factor is sought among the dopings of 10¹⁷ to 10²¹ per cm³ that give the coefficient the carriers' own sign, and leave the Fermi level within 0.5 eV of the gap. At 300, 600 and 900 K it is still rising at one of those limits. At 300, 600 and 900 K its coefficient is under 100 μV/K in size, so the carriers' own conduction of heat would leave a poor thermoelectric."]}, "run_times": {"this_property": ["r²SCAN+SOC single point with band energies, 8 runs (7 atoms, 72 k-points): from 10 s (bands at 8 k-points) to 71 s (bands at 149 k-points) on 16 vCPUs, summing to 4.3 min.", "Gaussian-process model of a hybrid's correction to the bands, 3 runs: 3 to 4 s each on 4 vCPUs (AMD EPYC), summing to 11 s.", "HSE06+SOC single point with band energies, 2 runs (7 atoms, 36 k-points, light settings): 80 s (bands at 24 k-points) and 81 s (bands at 19 k-points) on 16 vCPUs (AMD EPYC).", "BoltzTraP2, band interpolation and Boltzmann transport (7 atoms, 16 bands, 661 irreducible k-points): 16 s on 4 vCPUs (AMD EPYC).", "BoltzTraP2, band interpolation and search for valleys (7 atoms, 16 bands, 661 irreducible k-points): 11 s on 4 vCPUs (AMD EPYC).", "Together these used 1.9 vCPU-hours."]}}